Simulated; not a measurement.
{"material": "amorphous Ge₄₁As₂₀Te₃₁Se₈", "nominal_atomic_percent": {"As": 20.0, "Ge": 41.0, "Se": 8.0, "Te": 31.0}, "how_its_cells_were_made": "A learned potential (a NEP) cooled 6 melts of about 100 atoms (starting temperature 1200 K) at 0.7 K/ps, under 0.3 GPa, and another, PET-MAD, annealed them. VASP, in r²SCAN+rVV10 without spin, then relaxed each glass's atoms and volume at 0 K. The melts were cooled under a load, which was chosen to bring six trial glasses near their measured densities. So fast a quench leaves more disorder than a real glass has, and the composition may really crystallise or unmix.", "cell": "Number 2 of 6. One cell's values scatter about the glass's.", "atoms_in_the_cell": {"As": 20, "Ge": 41, "Se": 8, "Te": 31}, "structure": {"method": "A learned potential's quench, last relaxed in r²SCAN+rVV10 by our DFT code.", "cubic_cell_side_angstrom": 14.183, "positions_angstrom": {"As": [[12.15, 11.09, 0.5], [4.42, 9.61, 4.49], [8.88, 13.61, 2.59], [0.08, 6.18, 6.87], [9.03, 12.62, 13.09], [4.77, 4.72, 10.97], [11.92, 12.42, 4.22], [4.8, 2.11, 2.36], [10.95, 10.73, 10.46], [1.33, 8.0, 5.63], [3.1, 11.09, 5.94], [7.43, 13.38, 0.66], [0.42, 8.47, 1.72], [2.41, 13.82, 9.26], [0.26, 10.97, 1.42], [11.83, 6.76, 6.8], [4.94, 2.46, 10.04], [3.32, 3.5, 0.94], [0.95, 7.01, 9.03], [2.14, 9.45, 7.53]], "Ge": [[5.21, 12.39, 12.04], [6.9, 1.66, 11.32], [10.5, 0.89, 1.5], [12.8, 9.28, 9.54], [8.51, 4.71, 1.92], [5.42, 11.59, 3.41], [14.13, 3.19, 9.9], [4.33, 8.24, 7.74], [6.49, 3.77, 3.22], [11.64, 6.07, 4.35], [13.8, 5.64, 10.52], [14.16, 11.53, 3.86], [2.75, 5.19, 9.1], [12.54, 13.34, 13.65], [1.85, 13.07, 4.77], [12.44, 0.25, 2.93], [14.06, 8.28, 13.44], [10.47, 0.62, 13.11], [12.45, 0.65, 6.86], [5.19, 4.24, 13.52], [12.69, 4.27, 0.52], [10.52, 11.71, 2.31], [3.13, 1.18, 11.08], [9.93, 3.19, 5.64], [9.19, 10.71, 8.71], [6.81, 5.83, 6.06], [3.05, 5.6, 2.25], [4.99, 12.32, 7.25], [7.27, 4.99, 10.29], [12.35, 12.64, 9.86], [9.62, 5.08, 13.72], [1.28, 2.7, 2.99], [12.01, 9.18, 7.12], [13.64, 9.55, 5.25], [7.42, 13.38, 11.37], [11.63, 8.7, 12.92], [12.22, 1.99, 8.91], [3.16, 7.22, 12.59], [7.98, 6.27, 12.33], [7.69, 8.79, 9.47], [6.8, 11.15, 1.4]], "Se": [[4.08, 5.94, 7.15], [5.32, 8.55, 9.91], [11.28, 3.71, 12.7], [8.49, 2.91, 10.03], [9.9, 10.24, 6.51], [10.94, 0.37, 10.14], [6.02, 9.06, 6.24], [4.07, 0.32, 7.61]], "Te": [[6.34, 6.53, 0.12], [1.75, 9.39, 11.97], [10.71, 3.29, 2.53], [0.72, 5.77, 12.98], [1.05, 2.35, 12.09], [6.66, 12.95, 5.24], [7.17, 2.53, 13.78], [3.39, 2.21, 4.56], [12.13, 8.54, 3.37], [0.02, 12.61, 11.7], [11.31, 6.75, 0.67], [10.93, 4.03, 8.13], [3.23, 12.55, 2.5], [8.5, 6.48, 8.42], [3.12, 7.98, 1.07], [8.91, 6.45, 4.0], [1.68, 2.99, 7.96], [7.68, 12.9, 8.77], [7.06, 3.07, 5.76], [5.27, 6.08, 3.58], [8.49, 8.79, 11.95], [11.57, 7.04, 10.61], [8.79, 9.69, 2.23], [9.99, 0.55, 6.07], [0.14, 0.32, 1.1], [13.55, 12.57, 7.5], [13.39, 2.01, 4.76], [5.16, 10.33, 13.67], [3.75, 14.14, 13.27], [0.71, 5.37, 3.39], [3.71, 11.62, 9.96]]}}, "density": {"method": "The volume that VASP's r²SCAN+rVV10 gave after the learned potential's quench.", "known_error": "It was about 4% under the measured density in 32 chalcogenide glasses and films.", "g_per_cm3": 5.28}, "thermal_conductivity": {"method": "Calculated by the harmonic theory of Allen and Feldman, in r²SCAN+rVV10 without spin, by our plane-wave PAW DFT code. That relaxed the cell's atoms again at its volume, to 0.003 eV/Å, and found its force constants by perturbation theory, at 300 eV and Γ. They were interpolated to 4×4×4 wavevectors. The long-ranged forces of the Born charges are left out in this cell, where the filled and empty levels at that k-point, which may be a defect's, lie within 0.5 eV, and the levels there are smeared by 0.05 eV. A mode's diffusivity sums its couplings to the others by the heat flux, and we gave that sum's delta function a Gaussian's standard deviation of 0.39 meV, which is four spacings of the lower half of the modes. The modes have Bose–Einstein statistics, and the structure is frozen at every temperature. Anharmonicity, the long free paths of sound waves, any electrons' heat and a film's interfaces are left out.", "known_error": "It usually reads low, and it failed its check on changes. For about 35 chalcogenide glasses and films at room temperature, it gave a median of about 0.75 of the measured value, and 0.6 to 1.15 for eight in ten. Most bulk selenides read about 0.7, as did Ge₂Sb₂Te₅, the best-measured film, while one laboratory's films and two Te-rich glasses mostly read high. It followed the changes among bulk Ge–Ga–Se glasses, but among like tellurides it did worse than assuming none. Other temperatures are unchecked, and many such glasses soften or crystallise below 600 K.", "at_300_k_w_per_m_k": 0.172, "along_x_y_and_z_at_300_k_w_per_m_k": [0.178, 0.16, 0.177], "by_temperature_w_per_m_k": {"100 K": 0.156, "150 K": 0.165, "200 K": 0.169, "250 K": 0.171, "300 K": 0.172, "400 K": 0.173, "500 K": 0.173, "600 K": 0.173}}, "run_times": ["r²SCAN+rVV10 relaxation, perturbation theory and Allen–Feldman sums in our DFT code (100 atoms): 876 s on 16 vCPUs (AMD EPYC)."]}